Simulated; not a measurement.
{"formula": "C10H16ClNO4", "space_group": "P2_1/m", "property": "spin–orbit splittings at the band edges", "method": {"name": "r²SCAN with spin–orbit coupling", "program": "dft", "known_error": "In our tests on 11 semiconductors with no atom heavier than tellurium, r²SCAN's split-off energies were typically 5% under the measured ones (in Carrier and Wei, arXiv:cond-mat/0403409), while its gaps are usually too narrow, and its spin splittings have had only one test against measurement (Sakano et al., arXiv:1205.3005)."}, "notes": ["The bands, and so the gap, were made self-consistent with spin–orbit coupling, with no atom moved.", "The crystal has an inversion, which with time reversal keeps every level twofold, so no band's spins are split.", "Coordinates of k are in the reciprocal axes of the conventional cell.", "The remaining notes are on the crystal's structure and ground state.", "In a crystal of molecules, the gap in r²SCAN+rVV10 was typically 35 to 45% narrower than by G₀W₀ in our tests."], "structure": {"cell": {"a": 4.697, "b": 7.767, "c": 15.53, "beta": 97.54}, "sites": [["C", "2e", 0.0254, 0.25, 0.4696], ["C", "2e", 0.1612, 0.25, 0.3858], ["C", "2e", 0.1273, 0.25, 0.6357], ["C", "2e", 0.2517, 0.25, 0.5493], ["C", "2e", 0.3637, 0.25, 0.7107], ["C", "2e", 0.833, 0.25, 0.8396], ["C", "4f", 0.2818, 0.594, 0.1912], ["C", "4f", 0.5172, 0.5956, 0.2556], ["H", "2e", 0.0095, 0.25, 0.9689], ["H", "2e", 1.0021, 0.25, 0.3279], ["H", "4f", -0.0094, 0.1366, 0.6389], ["H", "4f", 0.1143, 0.6373, 0.5283], ["H", "4f", 0.2011, 0.1408, 0.9071], ["H", "4f", 0.1907, 0.0264, 0.1655], ["H", "4f", 0.2974, 0.1366, 0.3825], ["H", "4f", 0.392, 0.1374, 0.5471], ["H", "4f", 0.3901, 0.5259, 0.7204], ["O", "2e", 0.3577, 0.25, 0.0815], ["O", "2e", 0.7885, 0.25, 0.1792], ["O", "4f", 0.2363, 0.5987, 0.9544], ["N", "2e", 0.0779, 0.25, 0.9086], ["Cl", "2e", 0.6666, 0.25, 0.0892]], "relaxed_in": "r²SCAN+rVV10", "starting_structure": "a measured one from the Crystallography Open Database"}, "values": {"r²SCAN_gap_without_the_coupling_eV": 4.41, "r²SCAN_gap_with_the_coupling_eV": 4.41, "valence_top_at": "zone-boundary point k = (0.5, 0.5, 0)", "conduction_bottom_at": "near k = (0, 0.42, 0.5)", "valence_spin_splitting_meV": 0, "valence_spin_splitting_coefficient_α_eV_Å": 0, "conduction_spin_splitting_meV": 0, "conduction_spin_splitting_coefficient_α_eV_Å": 0}, "ground_state": {"method": "r²SCAN+rVV10", "program": "dft", "energy_above_hull_meV_per_atom": 406, "magnetic_order": "none"}, "notes_on_the_results": {"notes": ["Without the coupling, neither edge is a threefold level that lies clear of the other bands, so no split-off energy is given.", "The remaining notes are on the crystal's structure and ground state.", "Its volume ends 6% smaller than in the measured structure from which it began. The calculation leaves out thermal and zero-point expansion."]}, "run_times": {"this_property": ["r²SCAN single point, 2 runs (64 atoms): 8 s (16 k-points) and 9 s (72 k-points) on 16 vCPUs.", "r²SCAN single point with band energies, 2 runs (64 atoms, 16 k-points): 14 s (bands at 54 k-points) and 15 s (bands at 45 k-points) on 16 vCPUs (AMD EPYC).", "r²SCAN+SOC single point with band energies (64 atoms, 16 k-points, with a search for the band edges over many further k-points): 16 s on 16 vCPUs (AMD EPYC).", "Together these used 17 vCPU-minutes."]}}